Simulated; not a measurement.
{"formula": "Ag2In2TeS3", "space_group": "C2", "property": "core-level binding energy in X-ray photoemission", "of": {"line": "S 2p3/2"}, "method": {"name": "HSE06 without the valence electrons' spin–orbit coupling, with a core electron taken out of one atom in a supercell of 48 atoms, and the valence electrons relaxed (ΔSCF)", "program": "dft", "known_error": "In our tests without moments, this calculation in HSE06 missed 25 measured lines of B to Ti by 0.45 eV on average, mostly on the low side."}, "notes": ["The hole leaves the supercell charged. The DFT code adds 0.26 eV for its periodic images, with the electrons' permittivity of 7.3 to 7.6 that it gives in r²SCAN.", "Counted from the valence band's top, an energy tells as much of that top as of the atom's charge, and a spectrum that is counted from the Fermi level would lie higher.", "If the valence band's top is mainly of the p states of Te, spin–orbit coupling would raise it, and the energy with it, by tenths of an eV.", "The sites of S are numbered as the structure lists them, and a value without a site is the mean over its atoms.", "The energies are the calculation's own, with no measured line to set their scale. In the supercell, the DFT code's search for a lower state of the electrons was off. Satellites, vibrations and surfaces are left out.", "The remaining notes are on the crystal's structure and ground state.", "r²SCAN+rVV10 puts Cu's and Ag's filled d levels too high, so such a compound's gap is typically 0.6 to 1.1 eV too narrow, and can close."], "structure": {"cell": {"a": 13.012, "b": 5.93, "c": 6.091, "beta": 116.75}, "sites": [["Ag", "4c", 0.1423, 0, 0.8636], ["In", "4c", 0.1276, 0.4635, 0.3885], ["Te", "2a", 0, 0.7439, 0], ["S", "2b", 0, 0.2295, 0.5], ["S", "4c", 0.2488, 0.2185, 0.2667]], "relaxed_in": "r²SCAN+rVV10", "starting_structure": "a calculated one, made by putting other elements into a structure from the Materials Project or the Crystallography Open Database and relaxing it with the learned potential PET-OMat"}, "values": {"binding_energy_from_the_valence_band_top_eV": 160.77, "binding_energy_from_the_valence_band_top_by_site_eV": {"S1": 160.79, "S2": 160.76}, "counted_from": "the valence band's top"}, "ground_state": {"method": "r²SCAN+rVV10", "program": "dft", "energy_above_hull_meV_per_atom": 43, "magnetic_order": "none"}, "notes_on_the_results": {"notes": ["The same calculation in plain r²SCAN gives a mean of 163.19 eV. Part of that difference is the core's own, and alike in all of the element's crystals."]}, "run_times": {"this_property": ["HSE06 single point (8 atoms, 48 k-points): 41 s on 16 vCPUs (Intel Xeon).", "r²SCAN DFPT permittivity and Born charges with their ground state (8 atoms, 147 k-points, further k-points of its own for the field's response): 2.8 min on 16 vCPUs (Intel Xeon).", "pydefect, image-charge correction: 2 s on 4 vCPUs (AMD EPYC).", "HSE06 ΔSCF core-level binding energy from a ground state and a spin-polarised core-hole run, 2 runs (48 atoms, 9 k-points): 22 to 24 min each on 32 vCPUs (AMD EPYC).", "r²SCAN+rVV10 single point (8 atoms, 54 k-points): 21 s on 4 vCPUs (Intel Xeon).", "r²SCAN single point (8 atoms, 54 k-points): 14 s on 4 vCPUs (Intel Xeon).", "r²SCAN ΔSCF core-level binding energy from a ground state and a spin-polarised core-hole run, 2 runs (48 atoms, 9 k-points): 71 s to 3.6 min each on 16 vCPUs.", "Together these used 27 vCPU-hours."]}}